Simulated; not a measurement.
{"formula": "Sc3PTe", "space_group": "P2_1/m", "property": "Bader charges", "method": {"name": "r²SCAN, with Bader's analysis of the density", "program": "our DFT code", "known_error": "In our tests on over 100 crystals, our DFT code's and VASP's mean charges of an element differed by 0.01 e in the median, and by about 0.3 e at most, in perchlorates, where our DFT code's match a calculation with all the electrons."}, "notes": ["Sites are numbered by element in the order of the structure's list, and are given only where an element's atoms differ by 0.05 e or more.", "A Bader charge is not an oxidation state: in a salt it's usually smaller, and in an alloy it also counts how the atoms share the space.", "Our own script averages the atoms' charges, and gives any maximum of the density on a bond between two like atoms of a non-metal or metalloid to those atoms.", "Electrons between the atoms, as in an electride, count as an atom's unless the density has a maximum there.", "The values leave out spin–orbit coupling."], "caution": "The crystal's structure or ground state is in some doubt; see the notes after the results.", "values": {"mean_charges_e": {"Sc": 1.27, "P": -2.22, "Te": -1.59}, "charges_of_unlike_sites_e": {"Sc1": 1.39, "Sc2": 1.24, "Sc3": 1.18}, "mean_basin_volumes_Å3": {"Sc": 14.1, "P": 29.5, "Te": 37.4}}, "structure": {"cell": {"a": 6.351, "b": 3.942, "c": 8.748, "beta": 95.28}, "sites": [["Sc", "2e", 0.0164, 0.25, 0.1593], ["Sc", "2e", 0.5197, 0.25, 0.1627], ["Sc", "2e", 0.6925, 0.25, 0.5894], ["P", "2e", 0.7392, 0.25, 0.9128], ["Te", "2e", 0.2098, 0.25, 0.6527]], "relaxed_in": "r²SCAN", "starting_structure": "a calculated one from the Alexandria database"}, "ground_state": {"method": "r²SCAN", "program": "our DFT code", "energy_above_hull_meV_per_atom": 55, "magnetic_order": "antiferromagnetic", "kind_of_order_is_decided_in_this_method": false}, "notes_on_the_results": {"notes": ["The remaining notes are on the crystal's structure and ground state.", "The magnetic order is undecided, since the lowest states are too close to rank with confidence. DFT often gives a metal weak moments that the real one lacks, so this one's may not be real."]}, "run_times": {"this_property": ["Our DFT code, r²SCAN single point with Bader charges (20 atoms, 220 k-points, spin-polarised): 75 s on 16 vCPUs (AMD EPYC)."]}}